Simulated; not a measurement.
{"material": "amorphous SiO₂/largely crystalline HfO₂ with an oxide layer of 50% V and 50% W", "family": "dipole layers between amorphous silica and largely crystalline hafnia", "design": {"dopant": "V", "codopant": "W", "share": 50}, "added_cations_1e14_per_cm2": {"V": 3.63, "W": 3.63}, "method": "Learned potentials made this structure. NEP89 quenched the two films, and PET-MAD relaxed them, and then, with every mass set to 25 u, melted the middle of the stack at 5000 K, held it at 3200 K for 4.5 ps, cooled it to 1400 K in 9 ps and then to 100 K, and relaxed it. r²SCAN at 500 eV (PAW, Γ point, dipole correction) then relaxed it for up to 12 steps, towards 0.12 eV/Å. Atoms tagged 0 stayed where the potentials put them, and those tagged 2 moved as one body. The undoped stacks' and crystalline oxides' values were calculated beforehand in the DFT code, with the same PAW files. A threshold shift is the vacuum step of a blank, which is the same stack with a layer of HfO₂, less this stack's. Each film's order is measured by the strongest Bragg peak of its outermost 12 cations, which is 1 in a perfect crystal. With only that many atoms, even a glass has a sizeable peak by chance. They are mostly atoms that are held during the melt, so either film can be less ordered nearer the layer. A cell counts only if a chain of bonds to oxygen joins the silica to the hafnia. By our own rule, a bond is within 1.25 times the sum of two covalent radii, or 3.1 Å for Ag, Cd, Hg, Tl, Pb, Bi and Po. This test wasn't applied to the blank's cells, or to those of the check against measurements.", "check_against_measurements": "This method missed its check: for six elements, differences between mean shifts were 0.32 V off, where 0.25 was allowed and predicting no change gives 0.44. That supports a large change's direction, and not its size. The other quantities are unchecked. No measured shift was compared for V. No measured shift was compared for W.", "limits": "There is no silicon channel, gate metal or fixed charge, and the layer was put at the interface by hand. The potentials have no explicit long-range electrostatics. PET-MAD's energies favour large dipoles more than r²SCAN's do, so it probably exaggerates differences between layers. The slab's free faces can set its gap. The melt's height is fixed by an assumed volume for each oxide, which the added thickness mostly repeats.", "zero_of_the_shifts": "The blank only adds HfO₂ to HfO₂, which should shift nothing, yet its vacuum step lies 0.26 ± 0.05 V from that of the stack with no layer, for an unknown cause. So the zero of these shifts is unsure by about that much, and those from the blank were mostly more negative than the measured ones. This layer's mean shift is negative from the blank and positive from the stack with no layer, so the calculation doesn't show which way it moves a threshold.", "threshold_shift_of_all_cells_V": {"mean": -0.227, "standard_error": 0.069, "cells": 107, "mean_from_the_stack_with_no_layer": 0.031}, "r2SCAN": {"vacuum_step_hafnia_less_silica_eV": -0.627, "slab_gap_eV": 1.782, "highest_filled_state_shares": {"O": 0.94, "Si": 0.0, "Hf": 0.05, "V": 0.0, "W": 0.0}, "lowest_empty_state_shares": {"O": 0.27, "Si": 0.0, "Hf": 0.02, "V": 0.67, "W": 0.05}, "threshold_shift_V": -1.163, "largest_force_left_eV_per_angstrom": 0.088, "dopants": {"V": {"effective_coordination_number": 3.77, "oxygen_bond_angstrom": 1.714, "share_of_its_oxygens_on_Si": 0.0, "share_of_its_oxygens_on_Hf": 0.62}, "W": {"effective_coordination_number": 4.92, "oxygen_bond_angstrom": 1.846, "share_of_its_oxygens_on_Si": 0.32, "share_of_its_oxygens_on_Hf": 0.26}}, "strongest_Bragg_peak_of_the_outermost": {"Hf": 1.0, "Si": 0.75}, "fewest_bonds_to_cut_to_part_the_films": 6, "Si_O_Si_bridges": 45, "oxygens_on_one_Si": 6, "O_O_bonds": 0}, "structure_from_the_learned_potentials": {"cell_angstrom": [10.5, 10.5, 30.0], "elements": "O O Si O Si O Si O O O O Si O Si O O Si O O O O O O Si O O O O Si O O O Si Si Si O O Si O O Si O Si O O Si Si O O Si O Si Si O Si Si O O O O O O O O O O O Si O O Si Si Hf O O Hf O Hf Hf O O O O O O Hf O Hf O O O O O Hf Hf O Hf Hf O O Hf Hf O O Hf Hf Hf O O Hf O Hf O O O O O O Hf Hf O O O Hf O Hf O O O O O O O O O O O O Hf O O O Hf Hf O O V W O W O O V O O O O O W O O V O O O O O V O O W O O O", "tags": "111000110001001010101111110011110111101001001100010100001011100110110101222222112212222211212222122111211211212111222212121211211121111121121121111111111111111111111111111111", "positions_angstrom": [[7.082, 2.631, 10.256], [3.057, 5.535, 9.827], [10.401, 5.812, 12.647], [10.055, 2.446, 8.819], [4.059, 4.326, 5.869], [10.076, 6.903, 7.661], [2.201, 6.63, 10.621], [10.192, 8.844, 11.261], [9.13, 8.247, 5.782], [6.52, 6.773, 7.624], [8.006, 0.011, 5.714], [4.301, 8.668, 10.45], [5.602, 4.932, 5.803], [1.937, 6.441, 5.561], [2.088, 3.318, 9.103], [5.473, 0.71, 6.452], [7.49, 5.069, 12.063], [7.048, 4.171, 7.856], [9.111, 5.132, 11.921], [9.766, 10.467, 7.567], [8.849, 0.201, 9.935], [5.578, 7.966, 9.758], [3.47, 9.455, 9.27], [3.031, 0.51, 9.148], [4.888, 3.802, 9.398], [1.186, 6.0, 11.696], [3.003, 5.303, 5.023], [2.064, 6.485, 7.186], [9.341, 8.562, 12.655], [3.748, 9.577, 17.532], [4.033, 1.302, 10.154], [6.89, 5.988, 13.326], [3.913, 1.186, 6.296], [8.778, 9.172, 10.472], [6.501, 3.957, 9.443], [4.742, 9.732, 11.58], [0.342, 0.763, 13.018], [9.46, 9.825, 6.077], [6.9, 5.176, 10.523], [7.665, 1.368, 7.909], [1.809, 9.397, 5.819], [8.234, 8.05, 9.428], [6.841, 5.403, 6.801], [6.835, 9.361, 7.828], [4.715, 9.644, 14.688], [0.977, 2.329, 9.704], [6.793, 7.977, 8.683], [0.389, 10.054, 5.293], [3.007, 0.001, 5.586], [4.326, 0.789, 11.661], [3.948, 2.685, 5.577], [3.398, 4.259, 8.922], [1.074, 7.456, 8.022], [0.328, 6.162, 5.256], [9.141, 1.09, 8.583], [9.542, 6.713, 6.134], [2.93, 1.008, 12.44], [3.537, 4.511, 7.35], [5.578, 1.58, 12.267], [7.91, 8.852, 11.86], [0.446, 5.001, 13.918], [3.166, 1.264, 7.741], [1.465, 8.93, 7.381], [0.944, 2.604, 11.315], [1.285, 7.447, 9.582], [2.218, 7.992, 5.057], [0.741, 10.082, 17.754], [6.989, 2.24, 11.853], [8.254, 5.712, 6.021], [1.484, 0.779, 9.575], [6.946, 0.243, 6.958], [1.526, 1.783, 12.613], [9.747, 8.895, 24.54], [2.743, 2.398, 22.971], [7.992, 4.802, 24.966], [7.995, 0.988, 23.451], [9.741, 2.4, 22.968], [4.494, 0.988, 23.454], [5.126, 7.754, 17.876], [7.976, 1.371, 21.344], [2.743, 7.645, 22.954], [0.995, 10.04, 24.972], [2.915, 9.524, 20.425], [7.998, 10.044, 24.972], [9.745, 5.118, 23.152], [6.245, 8.896, 24.544], [6.243, 10.372, 23.162], [0.996, 6.233, 23.434], [8.05, 5.672, 17.357], [6.389, 3.88, 18.952], [4.491, 10.043, 24.977], [0.94, 1.124, 21.371], [9.75, 7.646, 22.952], [2.745, 3.651, 24.552], [6.244, 3.654, 24.547], [7.992, 2.358, 24.923], [2.621, 2.89, 20.853], [9.743, 3.652, 24.55], [9.746, 10.372, 23.156], [2.692, 1.428, 19.288], [1.502, 8.102, 17.66], [6.269, 2.658, 17.418], [4.496, 2.356, 24.928], [4.659, 1.023, 21.299], [6.451, 7.929, 20.889], [0.995, 0.987, 23.45], [9.62, 2.647, 20.859], [1.046, 6.6, 21.35], [0.995, 7.597, 24.91], [9.708, 7.637, 20.806], [0.995, 4.796, 24.968], [7.718, 5.253, 19.595], [5.529, 0.908, 16.502], [7.932, 3.83, 21.009], [6.245, 5.119, 23.146], [7.998, 7.603, 24.905], [6.24, 2.398, 22.967], [2.746, 5.116, 23.154], [2.729, 7.54, 20.765], [7.995, 6.236, 23.432], [2.187, 8.384, 15.772], [4.496, 4.8, 24.968], [7.863, 6.419, 21.318], [2.744, 8.894, 24.542], [8.169, 8.899, 20.807], [4.39, 0.228, 19.491], [0.99, 2.353, 24.925], [4.516, 6.871, 21.291], [3.144, 7.279, 18.637], [9.745, 2.588, 14.463], [6.247, 7.649, 22.953], [0.722, 8.534, 19.721], [1.272, 2.496, 16.665], [4.45, 3.621, 20.967], [9.443, 4.1, 18.882], [8.172, 1.896, 17.359], [4.498, 7.602, 24.905], [7.425, 0.456, 14.713], [6.204, 2.584, 20.827], [2.745, 10.37, 23.158], [8.499, 9.732, 17.981], [5.465, 9.036, 19.472], [4.495, 6.235, 23.433], [1.227, 0.065, 19.737], [5.911, 1.451, 19.074], [8.23, 1.369, 12.448], [2.61, 3.478, 17.367], [9.229, 0.912, 14.005], [4.205, 3.024, 17.152], [5.832, 5.351, 14.815], [10.068, 1.329, 19.236], [5.303, 6.502, 16.111], [3.267, 9.735, 15.791], [1.754, 2.779, 13.869], [9.782, 7.156, 13.26], [6.37, 8.866, 16.633], [6.464, 3.933, 15.701], [9.802, 0.506, 15.784], [9.441, 0.579, 17.583], [2.472, 0.543, 15.449], [2.207, 4.661, 16.043], [6.138, 10.182, 15.573], [3.319, 7.634, 11.217], [2.379, 4.052, 18.886], [4.397, 4.837, 14.081], [7.051, 3.634, 12.666], [0.377, 6.614, 17.261], [9.625, 5.37, 17.682], [9.354, 6.511, 19.27], [6.301, 6.739, 19.152], [0.821, 3.714, 15.208], [9.959, 4.355, 16.234], [9.398, 9.522, 13.907], [0.84, 3.678, 21.054]]}, "structure_after_r2SCAN": {"cell_angstrom": [10.5, 10.5, 30.0], "elements": "O O Si O Si O Si O O O O Si O Si O O Si O O O O O O Si O O O O Si O O O Si Si Si O O Si O O Si O Si O O Si Si O O Si O Si Si O Si Si O O O O O O O O O O O Si O O Si Si Hf O O Hf O Hf Hf O O O O O O Hf O Hf O O O O O Hf Hf O Hf Hf O O Hf Hf O O Hf Hf Hf O O Hf O Hf O O O O O O Hf Hf O O O Hf O Hf O O O O O O O O O O O O Hf O O O Hf Hf O O V W O W O O V O O O O O W O O V O O O O O V O O W O O O", "tags": "111000110001001010101111110011110111101001001100010100001011100110110101222222112212222211212222122111211211212111222212121211211121111121121121111111111111111111111111111111", "positions_angstrom": [[7.154, 2.736, 10.225], [3.036, 5.533, 9.842], [10.344, 5.951, 12.622], [10.055, 2.446, 8.819], [4.059, 4.326, 5.869], [10.076, 6.903, 7.661], [2.201, 6.654, 10.626], [10.206, 8.905, 11.214], [9.13, 8.247, 5.782], [6.52, 6.773, 7.624], [8.006, 0.011, 5.714], [4.299, 8.707, 10.465], [5.602, 4.932, 5.803], [1.937, 6.441, 5.561], [2.09, 3.327, 9.053], [5.473, 0.71, 6.452], [7.426, 5.23, 12.008], [7.048, 4.171, 7.856], [9.046, 5.316, 11.875], [9.766, 10.467, 7.567], [8.821, 0.225, 9.926], [5.587, 8.015, 9.771], [3.477, 9.481, 9.274], [3.053, 0.539, 9.164], [4.887, 3.823, 9.403], [1.152, 6.076, 11.689], [3.003, 5.303, 5.023], [2.064, 6.485, 7.186], [9.387, 8.71, 12.642], [3.917, 10.295, 17.453], [4.1, 1.325, 10.124], [6.801, 6.23, 13.186], [3.913, 1.186, 6.296], [8.771, 9.202, 10.461], [6.497, 4.016, 9.432], [4.683, 9.783, 11.611], [0.521, 0.966, 13.094], [9.46, 9.825, 6.077], [6.849, 5.286, 10.459], [7.665, 1.368, 7.909], [1.809, 9.397, 5.819], [8.228, 8.055, 9.445], [6.841, 5.403, 6.801], [6.835, 9.361, 7.828], [4.73, 10.147, 14.638], [0.984, 2.365, 9.7], [6.793, 7.977, 8.683], [0.389, 10.054, 5.293], [3.007, 0.001, 5.586], [4.405, 0.878, 11.652], [3.948, 2.685, 5.577], [3.398, 4.272, 8.923], [1.074, 7.456, 8.022], [0.328, 6.162, 5.256], [9.141, 1.09, 8.583], [9.542, 6.713, 6.134], [3.066, 1.295, 12.454], [3.537, 4.511, 7.35], [5.734, 1.589, 12.191], [7.936, 8.973, 11.876], [0.368, 5.157, 13.895], [3.166, 1.264, 7.741], [1.465, 8.93, 7.381], [0.985, 2.73, 11.29], [1.3, 7.468, 9.573], [2.218, 7.992, 5.057], [0.73, 10.697, 17.707], [7.089, 2.374, 11.824], [8.254, 5.712, 6.021], [1.517, 0.82, 9.62], [6.946, 0.243, 6.958], [1.64, 2.037, 12.628], [9.727, 9.641, 24.461], [2.724, 3.143, 22.892], [7.973, 5.547, 24.888], [7.976, 1.733, 23.372], [9.722, 3.146, 22.889], [4.475, 1.733, 23.376], [5.111, 8.368, 17.82], [7.97, 2.098, 21.254], [2.724, 8.391, 22.876], [0.976, 10.785, 24.893], [2.911, 10.245, 20.328], [7.979, 10.79, 24.893], [9.726, 5.864, 23.073], [6.226, 9.642, 24.465], [6.224, 11.118, 23.083], [0.977, 6.979, 23.356], [8.066, 6.238, 17.243], [6.445, 4.498, 18.854], [4.472, 10.789, 24.898], [1.003, 1.832, 21.286], [9.731, 8.392, 22.873], [2.726, 4.397, 24.474], [6.225, 4.4, 24.469], [7.973, 3.104, 24.845], [2.628, 3.532, 20.799], [9.724, 4.398, 24.471], [9.727, 11.118, 23.077], [2.648, 2.096, 19.059], [1.402, 8.694, 17.61], [6.324, 3.236, 17.35], [4.477, 3.102, 24.849], [4.574, 1.762, 21.189], [6.451, 8.605, 20.816], [0.976, 1.732, 23.371], [9.616, 3.383, 20.768], [1.038, 7.3, 21.274], [0.975, 8.343, 24.831], [9.68, 8.288, 20.722], [0.976, 5.541, 24.889], [7.736, 5.934, 19.489], [5.789, 1.512, 16.293], [7.921, 4.55, 20.945], [6.226, 5.865, 23.068], [7.978, 8.349, 24.827], [6.221, 3.144, 22.888], [2.727, 5.862, 23.075], [2.712, 8.254, 20.704], [7.976, 6.982, 23.354], [2.203, 9.05, 15.81], [4.477, 5.546, 24.889], [7.859, 7.107, 21.226], [2.725, 9.64, 24.463], [8.161, 9.568, 20.723], [4.405, 0.895, 19.39], [0.971, 3.098, 24.846], [4.49, 7.572, 21.213], [3.101, 7.993, 18.556], [9.778, 2.801, 14.458], [6.227, 8.394, 22.875], [0.714, 9.208, 19.676], [0.948, 2.773, 16.743], [4.432, 4.319, 20.837], [9.461, 4.721, 18.848], [8.266, 2.581, 17.168], [4.479, 8.348, 24.827], [7.487, 0.623, 14.47], [6.21, 3.284, 20.737], [2.725, 11.116, 23.08], [8.452, 10.515, 18.082], [5.43, 9.682, 19.422], [4.476, 6.98, 23.354], [1.204, 0.728, 19.672], [5.977, 2.058, 19.008], [8.421, 1.612, 12.36], [2.556, 3.594, 17.484], [9.347, 1.098, 13.954], [4.2, 3.355, 17.265], [5.693, 5.898, 14.731], [10.082, 2.002, 19.182], [5.261, 7.122, 16.0], [3.334, 10.364, 15.776], [1.812, 3.092, 13.835], [9.772, 7.302, 13.265], [6.441, 9.396, 16.627], [6.279, 4.484, 15.636], [9.718, 0.722, 15.749], [9.47, 1.245, 17.526], [2.639, 1.251, 15.503], [2.267, 4.695, 16.014], [6.202, 10.633, 15.48], [3.332, 7.646, 11.213], [2.344, 4.604, 18.736], [4.224, 5.427, 14.042], [7.019, 3.785, 12.615], [0.382, 7.159, 17.128], [9.648, 5.907, 17.548], [9.366, 7.162, 19.164], [6.288, 7.384, 19.072], [0.802, 3.923, 15.217], [10.003, 4.853, 16.194], [9.546, 9.712, 13.843], [0.873, 4.369, 20.972]]}, "notes_on_the_results": {"note": "This is one small cell. Its step scatters from cell to cell by 0.6 to 1.2 V, depending on the layer, so only the mean of many is a prediction. A state's shares are as the DFT code divides it among the atoms, and another division would give other shares. In 26 of the 107 cells in the mean, cutting 3 bonds or fewer would part the two films. The other 81 have a mean shift of −0.27 ± 0.08 V."}, "run_times": ["melt and quench of 2 cells with the learned potential PET-MAD, 64 runs (174 atoms): 2,150 to 5,982 s each on 4 vCPUs (AMD EPYC, Intel Xeon).", "r²SCAN relaxation, 128 runs (174 atoms): 134 to 1,128 s each on 16 vCPUs (AMD EPYC, Intel Xeon).", "HSE06 single point (174 atoms): 727 s on 16 vCPUs (AMD EPYC)."]}